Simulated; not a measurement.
{"formula": "Ca2Mn2O7", "space_group": "P-1", "property": "magnetic ground state among collinear orders", "method": {"name": "r²SCAN+U (U = 1.7 eV on Mn)", "program": "dft", "known_error": "On oxides and halides with a U in our tests, it told rightly whether a magnet has a net moment or is an antiferromagnet in 158 of 184, missed measured ordered moments by 0.3 μB on average, and gave an order to 10 of 11 that really have none. Its competing phases and elements may have used one too. Put on one zero, their energies agreed within 0.13 meV per atom in nine of ten, but about one magnetic run in fifty ended in another state."}, "notes": ["The moments are spins alone, and a site's is that within a sphere whose radius is about 0.4 of its atom's shortest bond.", "A label such as Mn1 counts that element's sites, in the structure's order.", "In our tests on oxides, the gap in r²SCAN with a U missed measured ones by 0.5 eV on average, and was about as often too wide as too narrow."], "caution": "Some of these results are doubtful; see the notes after them.", "structure": {"cell": {"a": 6.619, "b": 6.881, "c": 6.911, "alpha": 87.23, "beta": 63.37, "gamma": 84.01}, "sites": [["Ca", "2i", 0.2286, 0.4329, 0.23], ["Ca", "2i", 0.2464, 0.8479, 0.8325], ["Mn", "2i", 0.2284, 0.9355, 0.3568], ["Mn", "2i", 0.3034, 0.3406, 0.7352], ["O", "2i", 0.0384, 0.9121, 0.6318], ["O", "2i", 0.1463, 0.1951, 0.9372], ["O", "2i", 0.1619, 0.4459, 0.6029], ["O", "2i", 0.2447, 0.7753, 0.179], ["O", "2i", 0.3743, 0.5157, 0.8533], ["O", "2i", 0.3833, 0.1227, 0.2482], ["O", "2i", 0.4536, 0.7985, 0.4336]], "relaxed_in": "r²SCAN+U (U = 1.7 eV on Mn)", "starting_structure": "a guess, made by putting other elements into another crystal's structure, and relaxing or resizing it with learned potentials"}, "values": {"magnetic_order": "antiferromagnetic", "kind_of_order_is_decided_in_this_method": false, "net_moment_μB_per_formula_unit": 0.0, "site_moments_μB": {"Mn1": [1.64, -1.64], "Mn2": [1.56, -1.56], "O1": [0.06, -0.06]}, "list_of_orders": [{"order": "spins opposed in none of the Mn1–Mn1 pairs at 2.83 Å, all of the Mn2–Mn2 pairs at 3.88 Å, all of the Mn1–Mn2 pairs at 4.12 Å and all of the Mn2–Mn2 pairs at 4.48 Å", "energy_meV_per_magnetic_atom": -0.4}, {"order": "spins opposed in none of the Mn1–Mn1 pairs at 2.83 Å, all of the Mn2–Mn2 pairs at 3.88 Å, all of the Mn1–Mn2 pairs at 4.12 Å and none of the Mn2–Mn2 pairs at 4.48 Å", "energy_meV_per_magnetic_atom": -0.1}, {"order": "spins opposed in none of the Mn1–Mn1 pairs at 2.83 Å, none of the Mn2–Mn2 pairs at 3.88 Å, all of the Mn1–Mn2 pairs at 4.12 Å and all of the Mn2–Mn2 pairs at 4.48 Å", "energy_meV_per_magnetic_atom": 0.0}, {"order": "spins opposed in all of the Mn1–Mn1 pairs at 2.83 Å, all of the Mn2–Mn2 pairs at 3.88 Å, none of the Mn1–Mn2 pairs at 4.12 Å and all of the Mn2–Mn2 pairs at 4.48 Å", "energy_meV_per_magnetic_atom": 0.0}, {"order": "parallel spins", "energy_meV_per_magnetic_atom": 0}, {"order": "the ground state's order (spins opposed in all of the Mn1–Mn1 pairs at 2.83 Å, all of the Mn2–Mn2 pairs at 3.88 Å, all of the Mn1–Mn2 pairs at 4.12 Å and all of the Mn2–Mn2 pairs at 4.48 Å)", "energy_meV_per_magnetic_atom": 0.4}]}, "ground_state": {"method": "r²SCAN+U", "program": "dft", "energy_above_hull_meV_per_atom": 104}, "notes_on_the_results": {"notes": ["By their coarse meshes of k-points, the list's energies can be several meV off.", "The lowest orders that were compared lie within 1 meV per magnetic atom of each other, so in this method the crystal would order only below about 10 K, if at all, unless other pairs of spins couple more strongly.", "The magnetic order is undecided, since the lowest states are too close to rank with confidence. One of them has a net moment of 4.0 μB per formula unit, and the values are for another. Spins are opposed in all of the Mn1–Mn1 pairs at 2.84 Å and in none of the Mn1–Mn2 pairs at 3.28 Å. The spins form alternating (001) layers, 2.3 to 3.8 Å apart.", "No state is clearly lower than this one, of those found from 35 collinear starts. The list's distances and energies, per Mn, are from rougher runs with fewer k-points, on the structure relaxed from parallel spins. With the two compared states relaxed and with the full k-points, this state lies 0.1 meV per Mn below parallel spins. The order that is lowest in the list has no final run to set against this one, so the pattern of the opposed spins is in doubt. The gap depends on the order: in r²SCAN+U and on the same k-points, another state, with a net moment of 4.0 μB per formula unit, has a gap that is 0.38 eV narrower. The list leaves out further states, from +0.2 up.", "The electrons with a U may settle in several states, and this is the lowest that a search found in this cell."]}}